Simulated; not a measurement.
{"formula": "TiCr2", "space_group": "P6_3/mmc", "property": "relaxed structure and ground state", "method": {"name": "B3LYP", "program": "dft", "in_general": "The crystal is relaxed with density functional theory in a plane-wave PAW code, using B3LYP, a hybrid functional that was fitted to molecules, with a fifth of exact exchange, with spin. DFT starts from a learned potential's guess (PET-MAD or PET-OMat) where that lies near the starting structure, and from the starting structure too where the guess goes far. A few collinear magnetic orders are tried wherever a moment survives, and the relaxation keeps the starting symmetry unless such an order lowers it. All this is at 0 K, for perfectly ordered crystals, without zero-point energy, spin–orbit coupling, a Hubbard U or long-range dispersion forces. Here r²SCAN relaxes each crystal first and searches its magnetic orders. B3LYP then relaxes it again on a coarser k-mesh, and its energy is corrected to the usual mesh by the change that r²SCAN shows between the two. In HSE06, where we tested it, that leaves an error of about 2 meV per atom in an insulator, and up to 20 in a metal. Where both functionals give a crystal no moments and a gap of over 0.15 eV, and r²SCAN shows that the coarser mesh displaces its structure, that is corrected in the same way.", "caveats": ["In a magnetic alloy or element, B3LYP has several states of the d orbitals, and one of lower symmetry may lie below this one. In our tests in HSE06 one did in four of eight such metals, by 0.04 to 0.21 eV per atom."]}, "notes": ["In a magnetic alloy or element, B3LYP has several states of the d orbitals, and one of lower symmetry may lie below this one. In our tests in HSE06 one did in four of eight such metals, by 0.04 to 0.21 eV per atom.", "B3LYP began from r²SCAN's result, and ran on a coarser k-mesh. Its energy is corrected to the usual mesh by the change that r²SCAN shows between the two, which in a metal leaves it uncertain by 5 to 20 meV per atom."], "values": {"volume_Å3_per_atom": 13.57, "density_g_per_cm3": 6.19, "band_gap_eV": 0.0, "magnetic_order": "ferrimagnetic", "net_spin_moment_μB_per_formula_unit": 0.1, "largest_atomic_spin_moment_μB": 1.43}, "structure": {"cell": {"a": 4.908, "c": 7.805}, "sites": [["Ti", "4f", "1/3", "2/3", 0.0596], ["Cr", "2a", 0, 0, 0], ["Cr", "6h", 0.83, 0.66, 0.25]], "relaxed_in": "B3LYP", "starting_structure": "a measured one from the Crystallography Open Database", "before_relaxation": {"space_group": "P6_3/mmc", "cell": {"a": 4.932, "c": 8.005}, "sites": [["Ti", "4f", "1/3", "2/3", 0.0625], ["Cr", "2a", 0, 0, 0], ["Cr", "6h", 0.833, 0.666, 0.25]]}}, "measured": ["Measured at an unlisted temperature: a = 4.932 Å and c = 8.005 Å (Dopovidi Akademii Nauk Ukrains'koi RSR, Seriya A: Fiziko-Tekhnichni ta Matematichni Nauki, page 837, 1970; COD 1525361). The relaxed volume is 3.5% smaller. In the measured cell, the relaxed fractional coordinates put every atom within 0.03 Å of its measured place."], "notes_on_the_results": {"notes": ["Relaxed TiCr₂: space group P6_3/mmc, 12 atoms in the primitive cell, 13.57 Å³ per atom, 6.19 g/cm³", "Neighbours: Ti has 12 Cr (3 at 2.79 and 9 at 2.87 Å) and 4 Ti (1 at 2.97 and 3 at 2.98 Å). Cr1 has 6 Cr at 2.43 Å and 6 Ti at 2.87 Å [icosahedron]. Cr2 has 6 Cr (2 at 2.40, 2 at 2.43 and 2 at 2.50 Å) and 6 Ti (2 at 2.79 and 4 at 2.87 Å) [icosahedron].", "Formation energy: 0.434 eV per atom, from hcp Ti (space group P6_3/mmc) and antiferromagnetic bcc Cr (space group Im-3m).", "Magnetism: ferrimagnetic, with a net moment of 0.10 μB per formula unit (μ₀M = 0.029 T). Spins are parallel out to 2.40 Å, and opposed in all of the Cr1–Cr2 pairs at 2.43 Å and in none of the Cr2–Cr2 pairs at 2.50 Å. The moments within atomic spheres, whose radii are about 0.4 of each atom's shortest bond and so grow with it, are Ti −0.22, Cr1 −1.43, Cr2 0.73 μB. r²SCAN gives smaller moments or none. These came from a start with parallel high spins in B3LYP, which ended 10 meV per atom below its run from r²SCAN's state, before any atom moved. Opposed spins of that size weren't tried, so they may lie lower.", "r²SCAN had relaxed the crystal to 13.25 Å³ per atom.", "Band gap (B3LYP): none, so it is a metal."]}, "run_times": {"this_calculation": ["r²SCAN single point, 15 runs (12 atoms): from 5 s (100 k-points) to 38 s (100 k-points, spin-polarised) on 4 vCPUs (AMD EPYC), summing to 4.8 min.", "r²SCAN single point, 16 runs (spin-polarised): from 8 s (12 atoms, 700 k-points) to 91 s (24 atoms, 160 k-points, light settings) on 16 vCPUs, summing to 8.0 min.", "r²SCAN relaxation, 7 runs (12 atoms): from 8 s (320 k-points, 5 steps) to 97 s (320 k-points, spin-polarised, 7 steps) on 16 vCPUs (AMD EPYC), summing to 4.2 min.", "r²SCAN single point, 3 runs (12 atoms, spin-polarised, light settings): from 3.8 min to 6.4 min (both of those: 245 k-points) on 4 vCPUs (AMD EPYC), summing to 14 min.", "r²SCAN single point (24 atoms, 120 k-points, spin-polarised, light settings): 3.0 min on 16 vCPUs (AMD EPYC).", "B3LYP single point, 3 runs (12 atoms, 100 k-points): from 66 s to 22 min (spin-polarised) on 16 vCPUs, summing to 30 min.", "B3LYP relaxation, 2 runs (12 atoms, 100 k-points, 5 steps): 2.4 min and 9.2 min (spin-polarised) on 16 vCPUs (AMD EPYC).", "Together these used 16 vCPU-hours."]}}